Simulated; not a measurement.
{"formula": "KNd(SO4)2·H2O", "space_group": "P2_1/c", "property": "doping limits", "method": {"name": "r²SCAN supercells of the charged native defects, at one k-point, corrected for their size, and set against HSE06's band edges", "program": "VASP 6.6.1, with our DFT code for the band edges and the permittivity, and pydefect 0.10.1 for the correction", "known_error": "Where two crystals' limits differed by 0.75 eV or more, the one with the lower value had reached the higher measured carrier density in 26 of 26 p-type pairs, mostly against three oxides, and 36 of 47 n-type ones, and in wide gaps the limits can be too hopeful by 0.7 eV or more."}, "notes": ["A limit is the Fermi level at which the first of these native defects costs nothing, and says nothing of whether a dopant dissolves or is shallow.", "The remaining notes are on the crystal's structure and ground state.", "Nd is calculated as trivalent, with its 4f electrons held in the core, so their moment and levels are left out. Its PAW file is pslibrary's, regenerated with an added f projector that was set by agreement with VASP.", "The gap in r²SCAN is usually too narrow, but the 4f levels that are left out, above all Pr's and Tb's, can really lie inside a wide gap, and make the real one narrower still."], "values": {"host_band_gap_eV": 7.53, "p_type_limit_above_valence_band_eV": null, "n_type_limit_below_conduction_band_eV": null, "growth_for_these_limits": "the best for each doping", "are_only_lower_bounds": true}, "structure": {"cell": {"a": 10.061, "b": 8.497, "c": 10.285, "beta": 118.18}, "sites": [["K", "4e", 0.2149, 0.1845, 0.1907], ["Nd", "4e", 0.2653, 0.6602, 0.0363], ["H", "4e", 0.2734, 0.5147, 0.4254], ["H", "4e", 0.4015, 0.4937, 0.5868], ["S", "4e", 0.0467, 0.6313, 0.1771], ["S", "4e", 0.4822, 0.687, 0.8923], ["O", "4e", 0.0483, 0.746, 0.0688], ["O", "4e", 0.0668, 0.7112, 0.3122], ["O", "4e", 0.0994, 0.049, 0.3868], ["O", "4e", 0.1743, 0.5211, 0.2113], ["O", "4e", 0.3027, 0.5412, 0.5278], ["O", "4e", 0.3329, 0.6082, 0.8333], ["O", "4e", 0.4036, 0.0831, 0.6128], ["O", "4e", 0.4671, 0.6742, 0.2983], ["O", "4e", 0.4755, 0.2634, 0.9555]], "relaxed_in": "r²SCAN", "starting_structure": "a calculated one from the Materials Project"}, "ground_state": {"method": "r²SCAN", "program": "our DFT code", "energy_above_hull_meV_per_atom": 2, "magnetic_order_without_4f_moments": "none"}, "notes_on_the_results": {"notes": ["The limits are from vacancies of K, Nd, H, S and O; the vacancy of a whole SO₄ ion; interstitial K, Nd, H, S and O; the antisites O on K, O on Nd, O on H, O on S, K on O, Nd on O, Nd on K, H on O, S on O, S on H, K on Nd, H on Nd and H on S. Of the sites of O, only three were calculated. Net charges are in brackets, with any spin. With its electrons paired, each is taken at its usual charges, or, if it has none, at growing charges of both signs, up to one that is too great for it, and beyond 4 only as far as its ions' full charges lead. Unpaired electrons are tried where one of those states has a level for them. A listed state needn't be the defect's stable one anywhere in the gap, and at a high charge may include carriers that the host traps beside it. No molecular ion was calculated as an interstitial. The supercell has 120 atoms, and its images lie 10.5 Å apart. There, at one mean-value k-point, away from Γ, VASP relaxed 172 defect structures with PBEsol, and then, with r²SCAN, each defect's best at each charge that it held. A relaxation stops, often at its first step in the second functional, once it is predicted to gain under 4 meV more in the first or 8 meV in the second, and that gain is counted. One that runs out of steps may have up to 50 meV left. The size correction (after Kumagai and Oba) uses a static permittivity of 6.6 to 8.0 by axis.", "Aligned by the mean electrostatic potential, HSE06's valence-band top lies 0.83 eV below r²SCAN's, and its conduction-band bottom 0.33 eV above r²SCAN's, whose gap is 6.37 eV with the supercell's settings. The 4f electrons of Nd are held in the core, so any band edge, level or trapping that they would bring is left out. HSE06 can make a gap this wide too narrow, and both limits too hopeful. In our tests the limits were up to 0.7 eV too hopeful in main-group oxides and nitrides, and the gaps fell shortest in salts, while those of titanates and a tantalate were about right. The chemical potentials are bounded by the crystal's competing phases, calculated in our DFT code with r²SCAN at 0 K, and by H₂ and O₂ at 1000 K and 1 bar, with free energies from CODATA and the NIST-JANAF tables. Any lower form of its own formula is ignored. These energies put the crystal 2 meV per atom above its competing phases of other formulas, which is within the functional's error, so it is taken as level with them, which narrows the chemical potentials' range or fixes them.", "p-type limit: not settled, since a calculation gave no energy for the O vacancy (2+), interstitial S (6+) and S on H (5+), which might pin first. The structures that did settle put it at 1.69 eV or more, counted from the valence-band top into the gap. With the Fermi level at that value, interstitial H (+) costs nothing. This is with chemical potentials, counted from the elements at 0 K, of −3.93 eV for K, −10.07 eV for Nd, −1.02 eV for H, −2.21 eV for S and −1.10 eV for O, in equilibrium with O₂ gas at 1000 K and 1 bar, solid H₂O from the Materials Project, solid KNd(SO₄)₂ from the Materials Project, solid K₃(S₂O₇)(HSO₄) from the Materials Project and solid (H₃O)HSO₄ from the Materials Project.", "In that growth, with the Fermi level at the valence-band top, the formation energies, in the order in which the donors would pin it, are −1.69 eV for interstitial H (+), −2.86 eV for Nd on K (2+), −1.28 eV for interstitial K (+), −2.36 eV for the SO₄ vacancy (2+), −2.23 eV for interstitial Nd (3+), −0.99 eV for K on O (2+, spin 1/2), −0.08 eV for H on O (+), 0.19 eV for Nd on O (3+), 0.66 eV for K on O (+), 1.33 eV for S on O (2+), 2.19 eV for interstitial Nd (2+, spin 1/2), 4.04 eV for Nd on O (2+, spin 1/2), 2.39 eV for O on H (+), 2.71 eV for S on O (+, spin 1/2), 2.73 eV for Nd on K (+, spin 1/2), 2.78 eV for the SO₄ vacancy (+, spin 1/2), 4.04 eV for O on K (+), 7.09 eV for O on Nd (+, spin 1) and 8.13 eV for Nd on O (+). For O on H (3+) and K on O (3+) there is only a rough estimate from PBEsol, by which each would pin the Fermi level later. Interstitial H (+) has 1 O at 1.10 Å.", "n-type limit: not settled, since a calculation gave no energy for the S vacancy (6−), interstitial O (2−) and H on S (5−), which might pin first. The structures that did settle put it at 3.19 eV or more, counted from the conduction-band bottom into the gap. With the Fermi level at that value, K on Nd (2−) costs nothing. This is with chemical potentials, counted from the elements at 0 K, of −2.90 eV for K, −7.22 eV for Nd, −0.71 eV for H, −1.69 eV for S and −1.71 eV for O, in equilibrium with H₂ gas at 1000 K and 1 bar, solid H₂O from the Materials Project, solid KNd(SO₄)₂ from the Materials Project, solid Nd(OH)₃ from the Materials Project and solid Nd(SO₄)(OH) from the Materials Project.", "In that growth, with the Fermi level at the conduction-band bottom, the formation energies, in the order in which the acceptors would pin it, are −6.38 eV for K on Nd (2−), −3.05 eV for the H vacancy (−), −2.96 eV for the K vacancy (−), −7.97 eV for the Nd vacancy (3−), −5.00 eV for H on Nd (2−), −2.98 eV for O on K (2−, spin 1/2), −2.76 eV for the Nd vacancy (2−, spin 1/2), −3.15 eV for O on K (4−, spin 1/2), −2.61 eV for O on S (4−), −1.23 eV for S on O (2−), −1.74 eV for O on K (3−), −1.30 eV for S on O (3−, spin 1/2), −1.09 eV for O on S (3−, spin 1/2), −0.25 eV for interstitial H (−), −0.14 eV for O on H (−), 0.33 eV for K on Nd (−, spin 1/2), 2.49 eV for O on S (2−), 1.26 eV for O on K (−), 1.65 eV for H on Nd (−, spin 1/2), 1.71 eV for S on O (−, spin 1/2), 4.04 eV for K on O (−) and 6.64 eV for O on S (−, spin 1/2). Where a defect costs more at a greater charge, by these energies it never takes that charge with the Fermi level in the gap. For O on Nd (3−), O on Nd (5−), a lower form of O on S (2−), O on S (8−), K on O (3−), Nd on O (−), Nd on O (3−) and S on O (4−) there is only a rough estimate from PBEsol, by which each would pin the Fermi level later. K on Nd (2−) has 9 O at 2.61 to 3.08 Å and 1 H at 3.06 Å, where Nd had 9 O at 2.41 to 2.65 Å and 1 H at 3.00 Å.", "O on K (3+), O on K (2+), O on Nd (3+), O on S (2+), O on S (+), S on O (4+) and S on O (3+) are left out, since each doesn't hold that charge here, and takes electrons from the valence band or from distant atoms. O on H (3−) and O on H (2−) are left out, since each doesn't hold that charge here, and gives electrons to the conduction band or to distant atoms. O on Nd (2+), O on H (2+), Nd on O (5+), Nd on O (4+), O on Nd (−), O on S (6−) and K on O (2−) are left out, since each gave no energy, so a limit may in truth lie deeper in the gap. Whether a defect holds a charge was tested only in PBEsol or r²SCAN, so a state that is left out might be held with the Fermi level between r²SCAN's band edge and HSE06's. One of the runs for each of O on K (+), O on K (3+), O on Nd (3+), O on H (+), O on H (3+), O on S (2+), K on O (3+), Nd on O (3+), S on O (2+), S on O (4+), O on K (−), O on K (3−), O on Nd (3−), O on Nd (5−), O on H (3−), O on S (4−), O on S (8−), O on S (3−, spin 1/2), K on O (−), K on O (3−), Nd on O (−), Nd on O (3−) and S on O (4−) gave no usable energy, so a cheaper form may have been missed. A hole or an electron in a wide orbital that is made of a band's own states is taken to move with that band's edge from r²SCAN to HSE06. The formation energies above include that change, which is 0.83 eV for K on Nd (−, spin 1/2) and 0.83 eV for H on Nd (−, spin 1/2)."]}, "run_times": {"this_property": ["Our DFT code, r²SCAN single point (60 atoms, 16 k-points): 17 s on 16 vCPUs (Intel Xeon).", "Our DFT code, HSE06 single point (60 atoms, 8 k-points): 2.2 min on 32 vCPUs (AMD EPYC).", "Our DFT code, r²SCAN single point with band energies (60 atoms, 36 k-points, bands at 4 k-points): 14 s on 16 vCPUs (AMD EPYC).", "Our DFT code, r²SCAN DFPT Γ-point phonons, permittivity and Born charges with their ground state (60 atoms, 16 k-points): 63 min on 16 vCPUs (AMD EPYC).", "pydefect, finite-size charge corrections, 150 runs: 2 to 5 s each on 4 vCPUs, summing to 6.4 min.", "Our DFT code, r²SCAN DFPT permittivity and Born charges with their ground state (60 atoms, 16 k-points): 10 min on 16 vCPUs (Intel Xeon).", "Our DFT code, RPA@r²SCAN dielectric matrix at one q-point with its ground state (60 atoms, 1 k-point, 3,233 empty bands, 100 eV screening cutoff): 3.0 min on 16 vCPUs (Intel Xeon).", "Our DFT code, DD-RSH-CAM single point (60 atoms, 8 k-points): 2.9 min on 32 vCPUs (Intel Xeon).", "Its runs, timed or not, include those on the perfect crystal, and any on an element, but not those behind its hull of competing phases."]}}